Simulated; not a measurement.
{"formula": "BaMgF4", "space_group": "Cmcm", "property": "Raman spectrum", "method": {"name": "harmonic modes at Γ, from force constants, Born charges and Raman tensors by perturbation theory in r²SCAN, with Placzek's formula for a powder's areas at 532 nm and 300 K, off resonance", "program": "The DFT code, with our own scripts for the modes, their symmetries and their areas", "known_error": "In our tests on 40 insulators, half of 110 measured Raman lines were met within 1.4%, and nine in ten within 7%; none of those crystals had an imaginary mode at Γ."}, "notes": ["Strongest means of largest area. Widths aren't calculated, and a narrow line may stand taller.", "Only a few kinds of bond are examined in naming a mode's motion, so it may also stretch others.", "The remaining notes are on the crystal's structure and ground state.", "A real form can lie above another if it is made at high pressure or temperature. DFT can also misrank two forms, as r²SCAN puts rutile above anatase, and hcp Co above bcc.", "The gap of a halide in r²SCAN is typically 25 to 35% too narrow, by our tests."], "caution": "Some of these results are doubtful; see the notes after them.", "structure": {"cell": {"a": 4.153, "b": 14.263, "c": 5.751}, "sites": [["Ba", "4c", 0, 0.3563, 0.25], ["Mg", "4c", 0, 0.0914, 0.25], ["F", "4a", 0, 0, 0], ["F", "4c", 0, 0.5843, 0.25], ["F", "8f", 0, 0.1869, 0.0114]], "relaxed_in": "r²SCAN", "starting_structure": "a calculated one from the Materials Project"}, "values": {"lines_allowed_by_symmetry": 15, "strongest_line_cm-1": null, "strongest_line_percent_of_area": null, "strongest_line_efficiency_1e-9_per_cm_per_sr": null, "total_efficiency_1e-9_per_cm_per_sr": null, "lines": [{"frequency_cm-1": 82, "symmetry": "B1g", "area_percent_of_strongest": null, "kinetic_energy_and_motion": "Ba 91%"}, {"frequency_cm-1": 82, "symmetry": "Ag", "area_percent_of_strongest": null, "kinetic_energy_and_motion": "Ba 95%"}, {"frequency_cm-1": 85, "symmetry": "B3g", "area_percent_of_strongest": null, "kinetic_energy_and_motion": "Ba 82%, F 15%"}, {"frequency_cm-1": 161, "symmetry": "B3g", "area_percent_of_strongest": null, "kinetic_energy_and_motion": "F 88%"}, {"frequency_cm-1": 171, "symmetry": "Ag", "area_percent_of_strongest": null, "kinetic_energy_and_motion": "F 87%"}, {"frequency_cm-1": 195, "symmetry": "B1g", "area_percent_of_strongest": null, "kinetic_energy_and_motion": "Mg 69%, F 24%"}, {"frequency_cm-1": 208, "symmetry": "B3g", "area_percent_of_strongest": null, "kinetic_energy_and_motion": "F 89%"}, {"frequency_cm-1": 275, "symmetry": "Ag", "area_percent_of_strongest": null, "kinetic_energy_and_motion": "F 88%"}, {"frequency_cm-1": 284, "symmetry": "B2g", "area_percent_of_strongest": null, "kinetic_energy_and_motion": "F 100%"}, {"frequency_cm-1": 285, "symmetry": "B1g", "area_percent_of_strongest": null, "kinetic_energy_and_motion": "F 79%, Mg 19%"}, {"frequency_cm-1": 327, "symmetry": "B3g", "area_percent_of_strongest": null, "kinetic_energy_and_motion": "F 86%"}, {"frequency_cm-1": 336, "symmetry": "Ag", "area_percent_of_strongest": null, "kinetic_energy_and_motion": "F 81%, Mg 17%"}, {"frequency_cm-1": 349, "symmetry": "B1g", "area_percent_of_strongest": null, "kinetic_energy_and_motion": "F 92%; stretches Mg–F"}, {"frequency_cm-1": 499, "symmetry": "B3g", "area_percent_of_strongest": null, "kinetic_energy_and_motion": "Mg 77%, F 23%; stretches Mg–F"}, {"frequency_cm-1": 516, "symmetry": "Ag", "area_percent_of_strongest": null, "kinetic_energy_and_motion": "Mg 60%, F 39%; stretches Mg–F"}], "optical_modes_by_where_symmetry_allows_them": {"Raman": "5Ag + 4B1g + B2g + 5B3g", "infrared": "6B1u + 6B2u + 4B3u", "neither Raman nor infrared": "2Au"}, "mean_electronic_permittivity": 2.26}, "ground_state": {"method": "r²SCAN", "program": "dft", "energy_above_hull_meV_per_atom": 12, "magnetic_order": "none"}, "notes_on_the_results": {"notes": ["By the unsettled areas, the line of largest area, at 275 cm⁻¹ and of symmetry Ag, has an efficiency of 7.06 × 10⁻⁹ per cm and steradian, and 27% of the area of all the lines. Together, they have 25.9 × 10⁻⁹ per cm and steradian.", "The line at 284 cm⁻¹ is 76% as strong as the strongest, so the calculation's error could make them change places.", "No strongest line or area counts as a value, since the structure is unstable as calculated.", "In the vibration at 275 cm⁻¹, with the largest move of an atom taken as 0.1 Å, the first-order changes of length include 0.00 to +0.03 Å for Mg–F (1.93 to 2.08 Å long, and changing most at 1.94) and −0.10 to +0.04 Å for Ba–F (2.64 to 3.00 Å long, and changing most at 2.78).", "For the three strongest lines by the unsettled areas, the sites with at least 15% of the kinetic energy are: F3 (85%) in the Ag line at 275 cm⁻¹; F3 (100%) in the B2g line at 284 cm⁻¹; Ba (95%) in the Ag line at 82 cm⁻¹. An element's sites are numbered in the structure's order.", "An imaginary frequency means that in r²SCAN the crystal would distort along that vibration. Moving the atoms along the vibration at 72i cm⁻¹ would lower the space group to Cmc2_1.", "An imaginary mode, B1u at 72i cm⁻¹, isn't Raman-active, and so isn't among the lines.", "Its harmonic spectrum, by frozen waves, has a mode of 72i cm⁻¹ at Γ, so the crystal may distort at 0 K, and all of this is for the undistorted structure.", "The remaining notes are on the crystal's structure and ground state.", "Another structure of this formula, a measured one (COD 2104451) in space group Cmc2_1, lies 8 meV per atom below the crystal."]}, "run_times": {"this_property": ["r²SCAN DFPT Γ-point phonons, permittivity and Born charges with their ground state (12 atoms, 48 k-points, further k-points of its own for the field's response): 20 s on 16 vCPUs (AMD EPYC).", "r²SCAN DFPT Raman tensors and χ⁽²⁾ with their ground state (12 atoms, 48 k-points, 100-point k-mesh for the density and further k-points of its own for the field's response): 26 s on 16 vCPUs (Intel Xeon).", "Together these used 12 vCPU-minutes."]}}